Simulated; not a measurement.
{"formula": "HfTiMn", "space_group": "Imma", "property": "electric field gradients and quadrupole couplings", "method": {"name": "r²SCAN", "program": "dft", "known_error": "In our tests on 74 crystals, none a known magnet or with a U, 83 quadrupole couplings lay typically 10% from the measured ones, but small ones can be far off, and in four salts with nearly degenerate d orbitals Fe's Mössbauer splittings were mostly 1.6 to 3 times too large."}, "notes": ["The gradients are for atoms at rest. Vzz is the tensor's principal value of largest size. A coupling is the size of eQVzz/h, for the isotope's tabulated quadrupole moment Q (Stone, IAEA, INDC(NDS)-0833, 2021).", "Spin–orbit coupling is left out, which can move the gradients at and beside Hf. In our tests it moved some heavy elements' by next to nothing, and Bi's in Bi₂Se₃ by over half.", "The gradients are those of the magnetic state, whose order, uneven filling of the orbitals or slight distortion can give a site a gradient or an asymmetry that the structure's symmetry forbids. Where it makes a site's atoms differ, the largest is given. An NQR line leaves out the hyperfine field of that order, which would split it.", "The remaining notes are on the crystal's structure and ground state.", "r²SCAN can give a metal moments that are too large, or that the real one lacks, and can choose the wrong order.", "r²SCAN's large moments on Mn made several metals' volumes over 5% too large in our tests."], "caution": "Some of these results are doubtful; see the notes after them.", "values": {"sites": {"Hf": {"Vzz_1e21_V_per_m2": 4.73, "asymmetry": 0.5, "isotope": "177Hf", "quadrupole_coupling_size_MHz": 386, "highest_NQR_line_MHz": 80.5}, "Ti": {"Vzz_1e21_V_per_m2": 1.05, "asymmetry": 0.25, "isotope": "49Ti", "quadrupole_coupling_size_MHz": 6.25, "highest_NQR_line_MHz": 1.33}, "Mn": {"Vzz_1e21_V_per_m2": -0.64, "asymmetry": 0.5, "Vzz_axis": "at 78° to its shortest bond (to Ti)", "isotope": "55Mn", "quadrupole_coupling_size_MHz": 5.08, "highest_NQR_line_MHz": 1.46}}}, "structure": {"cell": {"a": 5.342, "b": 5.321, "c": 7.434}, "sites": [["Hf", "4e", 0, 0.25, 0.6219], ["Ti", "4a", 0, 0, 0], ["Mn", "4c", 0.25, 0.25, 0.25]], "relaxed_in": "r²SCAN", "starting_structure": "a calculated one from the Alexandria database"}, "ground_state": {"method": "r²SCAN", "program": "dft", "energy_above_hull_meV_per_atom": 33, "magnetic_order": "ferrimagnetic"}, "notes_on_the_results": {"notes": ["By Löwdin's projections, Mn's d orbitals hold 5.69 electrons, and dxy + dx²−y² − (dxz + dyz)/2 − dz² is +0.05, with z along the axis of Vzz. These counts move charge from anions to cations, so they compare only between sites with like neighbours, and to about 0.03 electron. A positive imbalance makes Vzz more positive, but uneven p orbitals, which aren't counted, often outweigh it.", "At Hf and Ti, a coarser mesh of k-points may change the gradient by up to a quarter, or by 0.04 × 10²¹ V/m² where it is small."]}, "run_times": {"this_property": ["r²SCAN single point with electric field gradients, 2 runs (6 atoms, spin-polarised): 46 s (12×12×12 k-mesh) and 87 s (3,888 k-points) on 16 vCPUs (AMD EPYC).", "r²SCAN single point (6 atoms, 10×10×10 k-mesh, spin-polarised): 40 s on 16 vCPUs (AMD EPYC).", "Together these used 46 vCPU-minutes."]}}